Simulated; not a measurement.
{"formula": "CsNaGeF6", "space_group": "Pbcm", "property": "band gap", "method": {"name": "HSE06, without phonons or spin–orbit coupling, but for the values that name the coupling", "program": "dft"}, "notes": ["Coordinates of k are in the reciprocal axes of the conventional cell."], "values": {"band_gap_eV": 8.48, "gap_type": "indirect, but nearly direct", "valence_top_at": "zone-boundary point k = (0.5, 0, 0)", "conduction_bottom_at": "Γ", "least_direct_gap_eV": 8.51, "least_direct_gap_at": "Γ", "band_gap_with_spin_orbit_eV": 8.48}, "structure": {"cell": {"a": 6.487, "b": 10.817, "c": 8.219}, "sites": [["Cs", "4c", 0.1683, 0.25, 0], ["Na", "4d", 0.2973, 0.5696, 0.25], ["Ge", "4d", 0.2705, 0.9221, 0.25], ["F", "4d", -0.0036, 0.4704, 0.25], ["F", "4d", 0.1862, 0.7631, 0.25], ["F", "4d", 0.3538, 0.0824, 0.25], ["F", "4d", 0.4611, 0.3765, 0.25], ["F", "8e", 0.2681, 0.5768, 0.5313]], "relaxed_in": "r²SCAN", "starting_structure": "a calculated one from the Materials Cloud three-dimensional crystals database, as copied in the data set Massive Atomic Diversity"}, "ground_state": {"method": "r²SCAN", "program": "dft", "energy_above_hull_meV_per_atom": 1, "band_gap_eV": 7.04, "magnetic_order": "none"}, "notes_on_the_results": {"notes": ["Spin–orbit coupling doesn't change the gap in r²SCAN on this structure, and so is taken not to change HSE06's."], "on_the_method": {"known_error": "In our tests on 19 halides to which it gave over 6 eV, HSE06 was 2 eV narrower than the measured gap on average."}}, "run_times": {"this_property": ["HSE06 single point with band energies (36 atoms, 12 k-points, bands at 6 k-points): 43 s on 16 vCPUs (AMD EPYC).", "r²SCAN+SOC single point with band energies (36 atoms, 24 k-points, with a search for the band edges over many further k-points): 48 s on 16 vCPUs (AMD EPYC).", "Together these used 24 vCPU-minutes.", "Of these, the runs added for a study of the band edges with spin–orbit coupling (methods run: r²SCAN+SOC) used 13 vCPU-minutes.", "A calculation may also rest on runs that weren't added for it."]}}